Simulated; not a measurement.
{"title": "Diffusion of Ir through TiC, by C vacancies", "series": ["Guests in TiC, on the C site", "Ir in conducting carbides, on a non-metal's site"], "method": "Plane-wave PAW DFT in our DFT code, in a neutral periodic cell of the ideal crystal, of fixed size, at 0 K, with no zero-point energy or spin–orbit coupling. The learned potential PET-OMat-S 1.0 proposed starting structures, and gives none of the values. r²SCAN relaxed them with quicker settings: a 2×2×2 k-mesh, a smearing of 0.2 eV, coarser grids, larger cores for a host's late metals, and plane waves that fade out around 390 eV. r²SCAN's energies are single points at those structures, on a 6×6×6 mesh (interpolated from a coarser one) with that cutoff at 570 eV and a search for lower electronic and magnetic states, and are extrapolated from a smearing of 0.1 eV to none. PBEsol, RPBE and optB86b-vdW gave single points on the coarse mesh, with spin only where r²SCAN has moments and with those structures stretched to each one's own lattice, and take r²SCAN's correction for the mesh.", "search": "The potential found 11 forms and tried 96 paths between them. r²SCAN then made 19 relaxations, screened the saddles that could matter by single points, and made 17 climbing-image elastic bands, from bent starts. No saddle's vibrations were calculated. The search allows one vacancy, within 5.6 Å of the guest, and at most one host atom on a wrong site, so it leaves out clusters of vacancies. This is diffusion through the perfect lattice, while in a real film grain boundaries are often much faster.", "definitions": "The migration barrier is the highest saddle of the lowest path found on which the guest can travel without end, over the defect's lowest form. The pair has to travel as a whole, so the vacancy must also get round the guest, or leave it and come back. A binding energy is positive where the two attract. The activation energies are the highest saddle over the lone guest on its site, with and without the cost of making the vacancy, and hold at low temperature while few guests are paired. But where a vacancy costs less than the binding energy, most guests on these sites are paired in equilibrium, so the one with equilibrium vacancies counts from the pair, and equals the migration barrier. Clusters aren't allowed for. A guest that prefers another sort of site has to pay that difference too. A removed host atom goes to a reservoir at either of two limits. Each is where the host meets that pure element (hexagonal close-packed Ti; diamond) or, if that comes first, where the other element's vacancies cost nothing. Each method has its own limits, which are named as in r²SCAN. These are outer bounds, which ignore antisites, the host's other compounds and any that the guest would form. A relaxation volume is by how much the defect would swell a free crystal, and directions are on the conventional cell's three axes.", "known_errors": "Against measurements, the main method's activation energies with equilibrium vacancies, taken at a pure element's chemical potential or midway between the two and not at these records' narrower limits, were 51% off on average (2.25 eV, and at worst 101% too high, for Mo in MoSi₂) for 10 cases in TiC, ZrC, NbC, NiAl, MoSi₂, TiSi₂, CoSi₂ and TiN, and 9 were too high. That misses our mark for the values. The other functionals erred alike. The cell's size and the search's limits explain a part. The rest, which wasn't tested, is probably that real samples are off stoichiometry, and diffuse by clusters of defects or along boundaries. So diffusion in a real film may be many decades faster. The barrier wasn't checked apart from the other terms. In tests, a final mesh 1.6 times as dense moved 9 barriers by 0.01 eV on average (0.4% of their size, and 0.03 eV at most), and 21 vacancies' formation energies by 0.03 eV on average (1.4% of their size, and 0.13 eV at most). Cells of twice the size moved 14 barriers by 0.09 eV on average (3.0% of their size, and 0.39 eV at most), and 12 vacancies' formation energies by 0.07 eV on average (2.3% of their size, and 0.29 eV at most). VASP in our DFT code's place moved 7 barriers by 0.01 eV on average (0.3% of their size, and 0.02 eV at most), and 4 vacancies' formation energies by 0.01 eV on average (0.3% of their size, and 0.02 eV at most). The search can miss a lower path or form. Of 53 routes that a test searched again, twice as hard and with other potentials, 4 ended with a saddle or a resting form over 0.1 eV lower, and 2 with one that much higher, by up to 23% of the barrier. Binding energies are less sure in proportion. The denser mesh moved 7 of them by 0.03 eV on average (9% of their size, and 0.06 eV at most), and the larger cells moved 10 by 0.04 eV (10%, and 0.14 eV at most).", "host": {"name": "TiC", "structure": "rock salt", "space_group": "Fm-3m (225)", "r²SCAN lattice constants, Å": [4.328, 4.328, 4.328], "r²SCAN bulk modulus, GPa": 263, "supercell": "128 sites, at least 12.24 Å from their images", "formation energy, eV per atom": {"r²SCAN": -1.04, "PBEsol": -0.93, "RPBE": -0.88, "optB86b-vdW": -0.97}, "r²SCAN mean Bader charges, e": {"Ti": 1.79, "C": -1.79}, "r²SCAN chemical potentials, in eV from the pure elements'": {"Ti-rich (where C vacancies cost nothing)": {"Ti": -1.29, "C": -0.8}, "C-rich": {"Ti": -2.09, "C": 0.0}}}, "values": {"migration barrier, eV": {"r²SCAN": 2.63, "PBEsol": 2.43, "RPBE": 2.32, "optB86b-vdW": 2.54}, "vacancy's formation energy, eV": {"against pure C": {"r²SCAN": 0.8, "PBEsol": 0.67, "RPBE": 0.5, "optB86b-vdW": 0.86}, "Ti-rich (where C vacancies cost nothing)": {"r²SCAN": 0.0, "PBEsol": 0.0, "RPBE": 0.0, "optB86b-vdW": 0.0}, "C-rich": {"r²SCAN": 0.8, "PBEsol": 0.67, "RPBE": 0.5, "optB86b-vdW": 0.86}}, "activation energy with equilibrium vacancies, eV": {"Ti-rich (where C vacancies cost nothing)": {"r²SCAN": 2.63, "PBEsol": 2.43, "RPBE": 2.32, "optB86b-vdW": 2.54}, "C-rich": {"r²SCAN": 2.84, "PBEsol": 2.57, "RPBE": 2.32, "optB86b-vdW": 2.84}}, "binding energy of the lowest pair, eV": {"r²SCAN": 0.58, "PBEsol": 0.53, "RPBE": 0.55, "optB86b-vdW": 0.56}, "activation energy at a fixed concentration of vacancies, eV": {"r²SCAN": 2.04, "PBEsol": 1.9, "RPBE": 1.77, "optB86b-vdW": 1.98}, "the path's highest hop that moves the guest": {"in which": "an atom of C moves 1.87 Å and the guest moves 1.09 Å", "its top over the lowest pair, eV": {"r²SCAN": 2.63, "PBEsol": 2.43, "RPBE": 2.32, "optB86b-vdW": 2.54}}, "directions": "That barrier is for travel in all three dimensions.", "agreement": "r²SCAN, PBEsol, RPBE and optB86b-vdW put the migration barrier from 2.32 to 2.63 eV, a spread of 12% of r²SCAN's value."}, "rates": {"about": "Each is log₁₀ of a rate in s⁻¹, as ν exp(−E/kT) with that functional's energy. ν is 6.8 THz, the frequency in a sine-shaped well of the limiting hop's r²SCAN height, length and mass. That leaves out the entropy and the number of equivalent hops, which can add two or more decades, and an error of 0.1 eV is 0.75 decades at 400 °C.", "one pair's passages over the highest saddle": {"100 °C": {"r²SCAN": -22.6, "PBEsol": -20.0, "RPBE": -18.4, "optB86b-vdW": -21.5}, "400 °C": {"r²SCAN": -6.8, "PBEsol": -5.3, "RPBE": -4.5, "optB86b-vdW": -6.2}, "800 °C": {"r²SCAN": 0.5, "PBEsol": 1.4, "RPBE": 2.0, "optB86b-vdW": 0.9}}}, "the lowest form, in r²SCAN": {"form": "The guest lies off the sites, 0.82 Å from the nearest. Empty sites: C (0.8 Å from the guest), C (2.4 Å from the guest).", "guest's nearest atoms' distances, Å": {"Ti": [2.23, 2.23, 2.24, 2.76, 2.79, 2.79], "C": [2.35, 2.35]}, "guest's Bader charge, e": -1.31, "guest's Bader volume, Å³": 21.0, "guest's moment, μB": 0.0, "relaxation volume, Å³": 17.5, "atoms around the guest (x y z from it, Å)": "Ti 0.62 -0.72 2.02; Ti 0.62 2.02 -0.72; Ti -2.05 -0.63 -0.63; C -1.61 -0.50 1.63; C -1.62 1.63 -0.50; Ti 2.68 -0.46 -0.46; Ti 0.46 -2.71 -0.47; Ti 0.46 -0.47 -2.71; Ti -1.78 1.65 1.65; C 2.66 1.72 -0.48; C 2.66 -0.48 1.72; C -1.74 -0.50 -2.68; C -1.74 -2.68 -0.50; C 0.49 -2.70 1.73; C 0.49 1.73 -2.70"}, "the highest saddle, in r²SCAN": {"on a hop in which": "an atom of C moves 1.87 Å and the guest moves 1.09 Å", "guest's nearest atoms' distances, Å": {"C": [2.03, 2.32, 2.55], "Ti": [2.24, 2.26, 2.4, 2.61]}, "guest's Bader charge, e": -0.72, "guest's Bader volume, Å³": 17.3, "guest's moment, μB": 0.0, "relaxation volume, Å³": 21.0, "atoms around the guest (x y z from it, Å)": "C -1.49 0.87 1.07; Ti -0.28 -0.66 -2.12; Ti 0.01 2.18 0.62; C -0.17 1.67 -1.60; Ti 2.26 -0.56 0.56; C 1.89 -0.50 -1.63; Ti -2.48 -0.72 0.35; Ti -0.13 -0.59 2.63; C 2.06 1.73 0.49; Ti -0.15 -2.73 0.41; C -2.36 -0.53 -1.80; Ti 1.98 1.65 -1.68; C -0.17 -2.70 -1.80; C 2.03 -0.48 2.61; Ti -2.28 1.65 -1.85; C 2.05 -2.67 0.44; C -2.30 -0.49 2.56"}, "path": {"about": "Energies here are r²SCAN's with the quicker settings, over form A, which is the lowest with the final ones. These hops can be repeated without end, and each round advances the guest by 1.53 Å along [1 0 1] on average.", "forms": {"A": {"energy, eV": 0.0, "form": "The guest lies off the sites, 0.82 Å from the nearest. Empty sites: C (0.8 Å from the guest), C (2.4 Å from the guest)."}, "B": {"energy, eV": 1.73, "form": "The guest is on a site of C, 0.63 Å from its centre. Empty or shared sites: C (3.0 Å from the guest), C (3.0 Å from the guest). An atom of C (2.1 Å from the guest) lies off the sites, 1.48 Å from an atom of C."}}, "hops": [{"from": "A", "to": "B", "in which": "an atom of C moves 1.87 Å and the guest moves 1.09 Å", "top, eV": 2.59}, {"from": "B", "to": "A", "in which": "an atom of C moves 1.87 Å and the guest moves 1.09 Å", "top, eV": 2.59}, {"from": "A", "to": "A", "in which": "the guest moves 1.7 Å", "top, eV": 0.36}, {"from": "A", "to": "A", "in which": "the guest moves 0.94 Å", "top, eV": 0.28}]}, "run_times": ["r²SCAN relaxation of the perfect supercell, in our DFT code (128 atoms): 61 s on 16 vCPUs (AMD EPYC).", "r²SCAN single points at the full cutoff, on the fine mesh with a search for lower electronic states, and on the coarse mesh, in our DFT code, 2 runs (127 to 128 atoms): 781 to 1,262 s each on 32 vCPUs (AMD EPYC, Intel Xeon).", "single points in PBEsol, RPBE, optB86b-vdW, in our DFT code, 2 runs (127 to 128 atoms): 448 to 660 s each on 8 vCPUs (Intel Xeon).", "relaxations of a reference crystal or molecule in each functional, in our DFT code, 8 runs (1 to 8 atoms): 8 to 30 s each on 8 vCPUs (AMD EPYC).", "a search for forms and paths with the learned potential PET-OMat-S 1.0, which only proposes structures (127 atoms): 1,359 s on 8 vCPUs (AMD EPYC).", "a stretch of the search for the lowest path, which is many r²SCAN relaxations and elastic bands, in our DFT code (127 atoms): 391 s on one H100.", "r²SCAN single points at the full cutoff, on the fine mesh with a search for lower electronic states, and on the coarse mesh, in our DFT code, 4 runs (127 to 128 atoms): 36 to 41 s each on one H100.", "single points in PBEsol, RPBE, optB86b-vdW, in our DFT code, 2 runs (127 to 128 atoms): 17 to 20 s each on one H100.", "a search for single sites' forms with the learned potential PET-OMat-S 1.0, which only proposes structures, 2 runs (127 to 128 atoms): 62 to 354 s each on 4 vCPUs (AMD EPYC, Intel Xeon).", "r²SCAN relaxations of one site, in our DFT code, 2 runs (127 to 128 atoms): 51 to 279 s each on 8 vCPUs (AMD EPYC, AMD EPYC 9755)."]}